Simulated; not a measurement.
{"formula": "TiCo", "space_group": "Pm-3m", "property": "the elastic constants, and the bulk, shear and Young's moduli, in a hybrid", "method": {"name": "small strains in a hybrid, starting from the crystal as relaxed in HSEsol", "program": "dft", "run_in": "HSEsol", "in_general": "The crystal is strained slightly along each independent direction, in the hybrid that relaxed it and its own magnetic order. Each cell's atoms are relaxed on a coarse k-mesh, and r²SCAN's change of stress on a fine one corrects for that, except in a magnetic or correlated insulator, or where a strain nearly closes r²SCAN's gap. The moduli are Hill's means at 0 K. The DFT code relaxes the crystal and each strained cell's atoms, and gives the stresses. Our own scripts combine them and fit the constants.", "caveats": ["Those differ slightly, which adds to the error of any difference between the runs, and can by itself fail a check."]}, "caution": "Some of these results are doubtful; see the notes after them.", "values": {"bulk_modulus_in_GPa": 162, "shear_modulus_in_GPa": 109, "Young's_modulus_in_GPa": 266}, "structure": {"cell": {"a": 2.983}, "sites": [["Ti", "1a", 0, 0, 0], ["Co", "1b", 0.5, 0.5, 0.5]], "relaxed_in": "HSEsol", "starting_structure": "a calculated one from the Materials Project"}, "notes_on_the_results": {"notes": ["The DFT code strained the relaxed crystal in HSEsol. Its largest moment is 1.71 μB. Its stresses are corrected for a coarse k-mesh by runs of r²SCAN. r²SCAN has next to no gap there, so a second coarse mesh checks that correction. HSE06 is poor for d metals. In a magnetic alloy or element, HSEsol has several states of the d orbitals, and one of lower symmetry may lie below this one. In our tests in HSE06 one did in four of eight such metals, by 0.04 to 0.21 eV per atom.", "Elastic constants in GPa (atoms relaxed under strains of about 2%): C₁₁ = 291, C₁₂ = 97.9, C₄₄ = 117.", "A polycrystal, by Hill's mean: bulk modulus 162 GPa, shear modulus 109 GPa, Young's modulus 266 GPa, Poisson's ratio 0.23.", "With 2,916 k-points on the coarse mesh in place of 2,197, the bulk and shear moduli are 162 and 110 GPa, and single strains' stiffnesses move by up to 5%.", "Held at HSEsol's lattice and not its own, and with its atoms relaxed, r²SCAN gives a bulk modulus of 164 GPa and a shear modulus of 90.5 GPa."], "on_the_method": {"caveats": ["The DFT code strained the relaxed crystal in HSEsol. Its largest moment is 1.71 μB. Its stresses are corrected for a coarse k-mesh by runs of r²SCAN.", "With 2,916 k-points on the coarse mesh in place of 2,197, the bulk and shear moduli are 162 and 110 GPa, and single strains' stiffnesses move by up to 5%.", "r²SCAN has next to no gap there, so a second coarse mesh checks that correction. HSE06 is poor for d metals. In a magnetic alloy or element, HSEsol has several states of the d orbitals, and one of lower symmetry may lie below this one. In our tests in HSE06 one did in four of eight such metals, by 0.04 to 0.21 eV per atom."]}}, "run_times": {"this_calculation": ["r²SCAN relaxation in a fixed cell for the elastic constants, 3 runs (2 atoms, 27×27×27 k-mesh, spin-polarised, 1 step): 29 to 80 s each on 16 vCPUs (Intel Xeon), summing to 3.0 min.", "HSEsol relaxation in a fixed cell for the elastic constants, 3 runs (2 atoms, 13×13×13 k-mesh, spin-polarised, 1 step): 3.8 to 7.0 min each on 16 vCPUs, summing to 18 min.", "r²SCAN single point for the elastic constants, 5 runs (2 atoms, spin-polarised): from 8 s (13×13×13 k-mesh) to 20 s (2,916 k-points) on 4 vCPUs (Intel Xeon), summing to 84 s.", "r²SCAN single point for the elastic constants (2 atoms, 27×27×27 k-mesh, spin-polarised): 31 s on 4 vCPUs (Intel Xeon).", "r²SCAN single point for the elastic constants, 2 runs (2 atoms, 27×27×27 k-mesh, spin-polarised): 36 to 43 s each on 16 vCPUs.", "HSEsol single point for the elastic constants, 2 runs (2 atoms, 2,916 k-points, spin-polarised): 9.8 to 11 min each on 16 vCPUs (Intel Xeon).", "Together these used 11 vCPU-hours."]}}